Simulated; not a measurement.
{"formula": "Ag2VO2(AsO4)", "space_group": "P-1", "property": "elastic stiffness", "method": {"name": "r²SCAN, from the stresses under strains of about 1% with the atoms relaxed, at 0 K", "program": "dft", "known_error": "In our tests of r²SCAN on semiconductors and insulators without moments, the bulk modulus was typically 6% from the measured one (167 crystals), and the shear modulus 4%, mostly too high (57)."}, "notes": ["The constants are the independent ones, in Voigt's notation, with x along a and y in the plane of a and b.", "The first three moduli are a polycrystal's, as Hill's means of Reuss's and Voigt's bounds, and they give the sound speeds and the Debye temperature. The hydrostatic bulk modulus is a single crystal's, in the limit of zero pressure. The minimum conductivity is Cahill's estimate of what vibrations alone would carry in the same solid fully disordered, at high temperature, and isn't the crystal's.", "An elastically stable crystal can still have unstable vibrations.", "The remaining notes are on the crystal's structure and ground state.", "A crystal with this formula and space group has been made, but this one began from another, predicted structure, and needn't have the same arrangement of atoms.", "r²SCAN puts Cu's and Ag's filled d levels too high, so such a compound's gap is typically 0.8 to 1.5 eV too narrow, and can close."], "caution": "Some of these results are doubtful; see the notes after them.", "structure": {"cell": {"a": 6.376, "b": 6.423, "c": 7.098, "alpha": 64.15, "beta": 87.3, "gamma": 89.47}, "sites": [["Ag", "2i", 0.0954, 0.3133, 0.3485], ["Ag", "2i", 0.1151, 0.89, 0.2106], ["V", "2i", 0.42, 0.8804, 0.7296], ["As", "2i", 0.3503, 0.3461, 0.8094], ["O", "2i", 0.119, 0.3963, 0.6927], ["O", "2i", 0.2314, 0.7896, 0.9083], ["O", "2i", 0.2952, 0.0022, 0.5001], ["O", "2i", 0.3115, 0.2258, 0.0741], ["O", "2i", 0.4947, 0.5925, 0.7201], ["O", "2i", 0.4966, 0.1653, 0.7421]], "relaxed_in": "r²SCAN", "starting_structure": "a calculated one from the Alexandria database"}, "values": {"bulk_modulus_GPa": 63.4, "shear_modulus_GPa": 23.2, "young_modulus_GPa": 62.1, "poisson_ratio": 0.34, "elastically_stable": true, "elastic_constants_GPa": {"C11": 108, "C12": 63.4, "C13": 39.2, "C22": 183, "C23": 42.7, "C33": 77.8, "C44": 20.3, "C55": 14.8, "C66": 26.3, "C14": -8.9, "C15": 7.9, "C16": -8.9, "C24": -12.1, "C25": 7.8, "C26": -8.5, "C34": -5.5, "C35": 11.3, "C36": -12.4, "C45": -6.7, "C46": 5.0, "C56": -5.9}, "density_g_per_cm3": 5.56, "hydrostatic_bulk_modulus_GPa": 53.6, "bulk_modulus_bounds_GPa": [53.6, 73.3], "shear_modulus_bounds_GPa": [19.3, 27.2], "universal_anisotropy_index": 2.4, "bulk_over_shear_modulus": 2.73, "young_moduli_along_x_y_z_GPa": [76.3, 138, 54.6], "linear_compressibilities_along_x_y_z_per_TPa": [5.37, 1.68, 11.6], "longitudinal_sound_speed_km_per_s": 4.12, "transverse_sound_speed_km_per_s": 2.04, "mean_sound_speed_km_per_s": 2.29, "debye_temperature_K": 290, "minimum_lattice_thermal_conductivity_W_per_m_K": 0.82}, "ground_state": {"method": "r²SCAN", "program": "dft", "energy_above_hull_meV_per_atom": 1, "magnetic_order": "none"}, "notes_on_the_results": {"notes": ["The crystal is so anisotropic that its polycrystal's moduli are only a rough guide."]}, "run_times": {"this_property": ["r²SCAN relaxation in a fixed cell for the elastic constants, 13 runs (20 atoms, 72 k-points): from 11 s (4 steps) to 97 s (7 steps) on 16 vCPUs, summing to 9.0 min."]}}